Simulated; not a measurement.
{"formula": "LiCdTeI", "space_group": "R3m", "property": "orbital make-up of the electronic states", "method": {"name": "r²SCAN+rVV10, with Löwdin's projections of the states", "program": "our DFT code", "known_error": "In our tests on 61 crystals, our DFT code and VASP agreed within 0.05 eV on a centre and 1 point on a share nine times in ten, but another choice of orbitals often changes a share by 10 to 60% of itself, and typically moves a centre by 0.1 eV, or by 0.3 for an early metal's d and 0.7 for a metal's p."}, "notes": ["Our DFT code projects the states on free atoms' orbitals, made orthogonal by Löwdin's method, and our own script averages over energy, so counts and shares are approximate.", "A shell's centre is the mean energy of the middle 80% of its filled states, over all its element's atoms, and its marks are the means around their 10% and 90% points. Its count includes its share of the bonds, so a formally empty shell has one too.", "In our tests against measurement (in arXiv:1505.05245 and arXiv:2007.11150), r²SCAN put the d states of Zn and Cd 1.6 to 3.2 eV too high.", "Energies are from the valence-band top, and states are counted down to −17 eV. A shell may have gaps between its marks, so its centre is a mean and needn't be a level. Weight in a distant band can pull a mark far out, and the centre too.", "The shares of the highest filled and the lowest empty state are means over any states that are degenerate with them. Those within 0.3 eV can differ, since a flatter band nearby can outweigh that state.", "These states are calculated without spin–orbit coupling, which would split I 5p and Te 5p.", "The remaining notes are on the crystal's structure and ground state.", "The gap in r²SCAN+rVV10 is typically 20 to 30% too narrow, by our tests.", "With spin–orbit coupling a gap in r²SCAN+rVV10 is usually too narrow, so it needn't be nearer the real one than the gap without."], "caution": "Some of these results are doubtful; see the notes after them.", "values": {"filled_shells": {"Cd 4d": {"electrons_per_atom": 10.0, "centre_eV": -8.13, "lower_mark_eV": -8.3, "upper_mark_eV": -7.8}, "Te 5s": {"electrons_per_atom": 1.9, "centre_eV": -10.37, "lower_mark_eV": -10.7, "upper_mark_eV": -7.3}, "Te 5p": {"electrons_per_atom": 5.1, "centre_eV": -1.54, "lower_mark_eV": -3.8, "upper_mark_eV": -0.6}, "I 5p": {"electrons_per_atom": 5.7, "centre_eV": -2.57, "lower_mark_eV": -3.5, "upper_mark_eV": -1.6}}, "shares_within_0.3_eV_of_the_valence_band_top_percent": {"Te 5p": 90, "Cd 4d": 4, "I 5p": 2, "the rest": 4}, "shares_within_0.3_eV_of_the_conduction_band_bottom_percent": {"Te 5s": 17, "Te 5p": 14, "I 5p": 2, "the rest": 66}, "shares_of_the_highest_filled_state_percent": {"Te 5p": 91, "Cd 4d": 4, "I 5p": 2, "the rest": 3}, "shares_of_the_lowest_empty_state_percent": {"Te 5s": 19, "Te 5p": 10, "I 5p": 1, "the rest": 70}}, "structure": {"cell": {"a": 4.589, "c": 22.259}, "sites": [["Li", "3a", 0, 0, 0], ["Cd", "3a", 0, 0, 0.4948], ["Te", "3a", 0, 0, 0.1233], ["I", "3a", 0, 0, 0.6276]], "relaxed_in": "r²SCAN+rVV10", "starting_structure": "a calculated one from the Alexandria database"}, "ground_state": {"method": "r²SCAN+rVV10", "program": "our DFT code", "energy_above_hull_meV_per_atom": 52, "magnetic_order": "none"}, "notes_on_the_results": {"notes": ["The rest of the states lies in shells that aren't named, such as most elements' outer s, or in no orbital, as between the atoms. At the conduction-band bottom it is so large that the named shells are a poor description. Most metals' empty p shells aren't projected on, so their neighbours' counts and shares take in part of that weight."]}, "run_times": {"this_property": ["Our DFT code, r²SCAN+rVV10 single point with density of states (4 atoms, 7×7×7 k-mesh, 14×14×14 k-mesh for the density of states): 9 s on 16 vCPUs (AMD EPYC)."]}}